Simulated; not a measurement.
{"material": "amorphous La₆₄Hf₃₀Zr₆ oxide", "nominal_atomic_percent": {"Hf": 11.19, "La": 23.88, "O": 62.69, "Zr": 2.24}, "how_its_cells_were_made": "The learned potential PET-MAD-S 1.6 cooled 6 melts of about 100 atoms (starting temperature 4200 to 4500 K) at 93 to 99 K/ps, with its pressure corrected to DFT's, to 45% of their starting temperature, and then to 300 K in a few ps. VASP, in r²SCAN+rVV10 without spin, then relaxed each glass's atoms and volume at 0 K. Springs kept the hot anions from pairing. So fast a quench leaves more disorder than a real glass has, and the composition may really crystallise or unmix.", "cell": "Number 3 of 6. One cell's values scatter about the glass's.", "atoms_in_the_cell": {"Hf": 11, "La": 24, "O": 64, "Zr": 3}, "structure": {"method": "A learned potential's quench, last relaxed in r²SCAN+rVV10 by our DFT code.", "cubic_cell_side_angstrom": 11.482, "positions_angstrom": {"Hf": [[9.74, 10.22, 1.22], [3.85, 1.96, 4.8], [5.0, 7.45, 6.37], [2.78, 6.54, 8.36], [5.2, 8.34, 9.54], [8.35, 4.38, 2.5], [1.52, 0.18, 5.38], [0.09, 4.37, 8.26], [6.07, 3.97, 6.04], [5.04, 0.54, 10.38], [9.75, 4.15, 5.55]], "La": [[8.04, 2.79, 8.47], [1.61, 4.35, 11.36], [3.33, 2.75, 8.14], [10.88, 6.91, 2.29], [11.3, 1.92, 2.76], [11.19, 8.07, 10.28], [9.37, 10.25, 4.37], [5.04, 5.12, 2.94], [11.4, 7.82, 6.33], [8.31, 10.19, 8.8], [5.49, 10.54, 2.06], [2.32, 10.11, 8.41], [3.71, 2.14, 1.41], [8.24, 6.74, 7.73], [8.14, 1.54, 0.32], [7.32, 7.7, 3.99], [7.47, 7.82, 0.4], [1.53, 10.69, 1.31], [5.64, 10.67, 6.15], [1.98, 4.82, 4.92], [0.02, 1.09, 10.04], [3.41, 7.31, 0.88], [5.44, 4.68, 10.32], [7.31, 1.39, 3.96]], "O": [[5.73, 3.63, 8.04], [10.34, 0.57, 0.47], [8.02, 11.16, 1.88], [3.61, 11.42, 0.46], [5.39, 6.93, 11.06], [1.02, 10.4, 10.27], [9.15, 5.39, 4.07], [6.89, 0.94, 9.55], [9.52, 6.8, 0.03], [3.33, 6.5, 3.4], [7.65, 3.96, 0.53], [4.07, 3.87, 5.81], [1.25, 6.45, 0.78], [6.75, 3.7, 3.89], [10.43, 2.99, 7.4], [6.85, 8.27, 6.45], [4.58, 8.77, 4.88], [7.95, 5.05, 9.5], [11.4, 8.93, 1.0], [8.68, 11.12, 6.49], [9.71, 2.96, 10.25], [1.21, 3.01, 9.28], [7.2, 8.08, 9.34], [9.48, 8.17, 5.11], [4.6, 9.18, 7.74], [5.62, 9.99, 10.61], [5.83, 8.32, 2.08], [3.59, 0.03, 5.68], [3.19, 8.04, 9.92], [10.16, 4.63, 1.49], [2.14, 2.13, 5.95], [7.95, 4.52, 6.66], [11.18, 5.38, 9.91], [1.99, 0.79, 3.48], [5.84, 5.95, 5.29], [4.27, 2.51, 10.45], [0.88, 7.06, 4.24], [2.83, 9.12, 2.44], [1.75, 4.95, 7.37], [8.89, 2.25, 5.59], [5.92, 1.16, 0.7], [7.19, 6.01, 2.22], [9.62, 0.67, 8.74], [9.13, 9.61, 10.87], [0.63, 0.18, 7.38], [11.03, 0.56, 4.97], [2.96, 7.04, 6.28], [1.31, 2.17, 0.86], [3.1, 5.07, 9.66], [10.96, 10.92, 2.7], [5.77, 1.88, 5.79], [8.97, 8.59, 2.35], [4.94, 1.1, 3.29], [3.8, 0.43, 8.75], [10.52, 5.58, 6.85], [3.28, 3.4, 3.41], [9.85, 8.39, 8.24], [11.4, 3.71, 4.46], [6.91, 10.37, 4.24], [8.88, 2.38, 2.57], [1.49, 9.58, 5.47], [3.95, 4.75, 0.88], [4.89, 6.57, 8.23], [1.17, 7.77, 8.35]], "Zr": [[2.67, 8.26, 4.26], [9.35, 4.82, 11.0], [10.19, 0.98, 6.77]]}}, "density": {"method": "The volume that VASP's r²SCAN+rVV10 gave after the learned potential's quench.", "known_error": "It was 4% from the measured density (root mean square) in 45 oxide glasses and dense films.", "g_per_cm3": 7.24}, "thermal_conductivity": {"method": "Calculated by the harmonic theory of Allen and Feldman, in r²SCAN+rVV10 without spin, by our plane-wave PAW DFT code. That relaxed the cell's atoms again at its volume, to 0.003 eV/Å, and found its force constants by perturbation theory, at 500 eV and Γ. They were interpolated to 4×4×4 wavevectors, with the long-ranged forces of the Born charges. A mode's diffusivity sums its couplings to the others by the heat flux, and we gave that sum's delta function a Gaussian's standard deviation of 0.87 meV, which is four spacings of the lower half of the modes. The modes have Bose–Einstein statistics, and the structure is frozen at every temperature. Anharmonicity, the long free paths of sound waves, any electrons' heat and a film's interfaces are left out.", "known_error": "It usually reads low, and it failed its check on films. For about 55 bulk oxide glasses at room temperature, it gave a median 0.8 of the measured value, and 0.65 to 1.1 for eight in ten. About a quarter of those were measured as diffusivities, which we multiplied by our own heat capacities. For 19 oxide and nitride films the median was 0.8 too, but that range was 0.5 to 1.6, and it predicted the changes between one laboratory's films no better than assuming none. In–Zn and In–Ga–Zn oxides read 0.45 to 0.75, and no oxide of Hf or Zr could be checked. Other temperatures are nearly unchecked, and the cold values can be much lower still, as Si₃N₄'s was at 100 K.", "at_300_k_w_per_m_k": 0.784, "along_x_y_and_z_at_300_k_w_per_m_k": [0.769, 0.791, 0.792], "by_temperature_w_per_m_k": {"100 K": 0.438, "150 K": 0.58, "200 K": 0.677, "250 K": 0.741, "300 K": 0.784, "400 K": 0.835, "500 K": 0.862, "600 K": 0.878}}, "dielectric_response": {"method": "Perturbation theory in r²SCAN+rVV10 by our DFT code, on a shifted 2×2×2 mesh, with the ions' part from the harmonic modes at Γ. One soft mode can dominate that part in a cell.", "known_error": "These weren't themselves checked against measurements. In 356 oxide cells both constants were a median 2% above those of a method in VASP, whose static constant erred by about 25% against measured oxides. That one was 1.6 to 1.8 times too high for five of nine films with much La or Zr, and only 0.4 to 0.6 of the four highest measured constants, those of Nb₂O₅, SrTa₂O₆, LaLuO₃ and a bismuth borate.", "electronic_dielectric_constant": 4.42, "static_dielectric_constant": 26.5, "mean_born_charges_e": {"Hf": 4.81, "La": 4.2, "O": -2.63, "Zr": 4.95}}, "run_times": ["r²SCAN+rVV10 relaxation, perturbation theory with a field and Allen–Feldman sums in our DFT code (102 atoms): 834 s on 16 vCPUs (AMD EPYC)."]}